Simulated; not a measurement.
{"formula": "MoOs3", "space_group": "P6_3/mmc", "property": "Mössbauer parameters", "of": {"nucleus": "189Os"}, "method": {"name": "r²SCAN", "program": "dft", "known_error": "These runs use's own PAW data, which differ from the ground state's."}, "notes": ["The parameters are for atoms at rest. Velocities are for the γ ray of 36.2 keV. The coupling is eQVzz, for the ground level's tabulated quadrupole moment Q of +860 mb (Stone, IAEA, INDC(NDS)-0833, 2021).", "The isomer shift is against a source of ¹⁸⁹Ir, from the density at the nucleus by a straight line that is fitted to the measured shifts of 5 sites. So few sites, none of them in an alloy, make the known error itself unsure, and three of them are complex ions, which we calculated in salts of our own choice. We haven't compared this nucleus's calculated couplings with measured ones.", "Spin–orbit coupling is left out, which can move the gradients at and beside Os. In our tests it moved some heavy elements' by next to nothing, and Bi's in Bi₂Se₃ by over half."], "values": {"sites": {"Os": {"isomer_shift_mm_per_s": -0.9, "quadrupole_coupling_mm_per_s": -5.03, "Vzz_1e21_V_per_m2": -7.06, "asymmetry": 0.21, "Vzz_axis": "along c"}}}, "structure": {"cell": {"a": 5.511, "c": 4.37}, "sites": [["Mo", "2c", "1/3", "2/3", 0.25], ["Os", "6h", 0.8337, 0.6674, 0.25]], "relaxed_in": "r²SCAN", "starting_structure": "a calculated one, made by putting other elements into a structure from the Materials Project or the Crystallography Open Database and relaxing it with the learned potential PET-OMat"}, "ground_state": {"method": "r²SCAN", "program": "dft", "energy_above_hull_meV_per_atom": 0, "magnetic_order": "none"}, "notes_on_the_results": {"notes": ["By Löwdin's projections in the DFT code, Os's d orbitals hold 6.89 electrons, and dxy + dx²−y² − (dxz + dyz)/2 − dz² is +0.03, with z along the axis of Vzz. These counts move charge from anions to cations, so they compare only between sites with like neighbours, and to about 0.03 electron. A positive imbalance makes Vzz more positive, but uneven p orbitals, which aren't counted, often outweigh it."]}, "run_times": {"this_property": ["r²SCAN single point with electric field gradients (8 atoms, 4,275 k-points): 89 s on 4 vCPUs (Intel Xeon).", "r²SCAN single point with electric field gradients on a coarser k-mesh as a check (8 atoms, 2,160 k-points): 51 s on 4 vCPUs (Intel Xeon).", "r²SCAN single point (8 atoms, 891 k-points): 12 s on 4 vCPUs (Intel Xeon).", "Together these used 10 vCPU-minutes."]}}